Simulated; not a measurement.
{"formula": "K2Mg2Nb4O13", "space_group": "C2/m", "property": "effective masses", "method": {"name": "r²SCAN without spin–orbit coupling or phonons, as the bare bands' conductivity masses, averaged over each edge's carriers at 300 K", "program": "The DFT code and BoltzTraP2 26.3.1", "known_error": "We have no test on bands as narrow as its holes', whose masses depend strongly on the functional, and whose real carriers often hop as small polarons, while in our tests the electrons' masses of 12 semiconductors were 8% off HSE06's."}, "notes": ["A carrier's mass is the harmonic mean over directions.", "The distance to the next band is the least at one k-point, among the states within 0.1 eV of the edge.", "Values are capped at 50 mₑ. A heavier mass is only rough, and the interpolation's noise can make it far too light.", "Coordinates of k are in the reciprocal axes of the conventional cell.", "The remaining notes are on the crystal's structure and ground state.", "In a wide-gap oxide of Ti, V, Nb, Ta, Mo or W, the gap in r²SCAN is typically 0 to 15% below the measured edge of absorption, by our tests."], "structure": {"cell": {"a": 15.878, "b": 3.893, "c": 9.477, "beta": 99.41}, "sites": [["K", "4i", 0.4466, 0, 0.2468], ["Mg", "4i", 0.2374, 0, 0.7645], ["Nb", "4i", 0.1211, 0, 0.0808], ["Nb", "4i", 0.1632, 0, 0.4314], ["O", "2a", 0, 0, 0], ["O", "4i", 0.0671, 0, 0.2997], ["O", "4i", 0.1312, 0, 0.6069], ["O", "4i", 0.1652, 0, 0.9179], ["O", "4i", 0.2268, 0, 0.2406], ["O", "4i", 0.2994, 0, 0.5673], ["O", "4i", 0.3702, 0, 0.887]], "relaxed_in": "r²SCAN", "starting_structure": "a calculated one from the Open Quantum Materials Database"}, "values": {"electron_mass_mₑ": 2.6, "electron_masses_by_direction_mₑ": {"along b": 0.87, "at 22° from the normal to the ab plane": "over 50", "at 6° from [10−1]": "over 50"}, "electron_density_of_states_mass_mₑ": 6.9, "effective_density_of_conduction_states_at_300_K_per_cm3": 4.5e+20, "conduction_bottom_at": "Γ", "distance_to_the_next_conduction_band_eV": 0.94, "hole_mass_mₑ": 6.7, "hole_masses_by_direction_mₑ": {"along b": 3.0, "at 2° from c": 11, "at 2° from the normal to the bc plane": 36}, "hole_density_of_states_mass_mₑ": 8.6, "effective_density_of_valence_states_at_300_K_per_cm3": 6.3e+20, "valence_top_at": "near k = (1, 0.42, 0)", "distance_to_the_next_valence_band_eV": 0.01}, "ground_state": {"method": "r²SCAN", "program": "dft", "energy_above_hull_meV_per_atom": 12, "magnetic_order": "none"}, "notes_on_the_results": {"notes": ["Electrons, whose edge lies at Γ: 0.87 mₑ along b, 280 at 22° from the normal to the ab plane and 1200 at 6° from [10−1], with a harmonic mean of 2.59. Their density-of-states mass, with all bands and valleys, is 6.87 mₑ. At the edge's own wavevector, the next band lies 0.97 eV higher. Among the states within 0.1 eV of the edge, that vertical distance falls to about 0.94 eV."]}, "run_times": {"this_property": ["r²SCAN single point with band energies, 5 runs (21 atoms, 36 k-points): from 8 s (bands at 256 k-points) to 32 s (bands at 320 k-points) on 16 vCPUs, summing to 90 s.", "r²SCAN single point with band energies (21 atoms, 36 k-points, bands at 1 k-point): 10 s on 4 vCPUs (Intel Xeon).", "BoltzTraP2, band interpolation and Boltzmann transport (21 atoms, 8 bands, 579 irreducible k-points): 7 s on 4 vCPUs (Intel Xeon).", "Together these used 25 vCPU-minutes."]}}